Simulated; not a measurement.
{"formula": "Y2IrO6", "space_group": "P4_2/mnm", "property": "Mössbauer parameters", "of": {"nucleus": "193Ir"}, "method": {"name": "r²SCAN", "program": "dft", "known_error": "These runs use the DFT code's usual PAW data, as the ground state did."}, "notes": ["The hyperfine field rests on the calculated magnetic order, leaves out its orbital and dipolar parts, which can be as large, and isn't given as a value. It has hardly been tested at this nucleus, and may be several times off.", "Spin–orbit coupling is left out, which can move the gradients at and beside Ir. In our tests it moved some heavy elements' by next to nothing, and Bi's in Bi₂Se₃ by over half.", "The gradients are those of the magnetic state, whose order, uneven filling of the orbitals or slight distortion can give a site a gradient or an asymmetry that the structure's symmetry forbids.", "The gradient at Ir depends on how its open d shell is filled, which spin–orbit coupling, left out here, can change. In our tests on four salts of Fe with nearly degenerate d orbitals, the splittings were mostly 1.6 to 3 times too large.", "A range runs over a site's atoms, which the magnetic state makes differ.", "The remaining notes are on the crystal's structure and ground state.", "With spin–orbit coupling a gap in r²SCAN is usually too narrow, so it needn't be nearer the real one than the gap without.", "The magnetic orders were compared without spin–orbit coupling, which is strong on Ir, and can change which is lowest.", "r²SCAN can choose the wrong magnetic order, or give one to a crystal that really has none."], "caution": "The crystal's structure or ground state is in some doubt; see the notes after the results.", "structure": {"cell": {"a": 4.944, "c": 9.927}, "sites": [["Y", "4e", 0, 0, 0.3318], ["Ir", "2a", 0, 0, 0], ["O", "4f", 0.2755, 0.2755, 0], ["O", "8j", 0.3155, 0.3155, 0.3552]], "relaxed_in": "r²SCAN", "starting_structure": "a calculated one from the Alexandria database"}, "values": {"sites": {"Ir": {"isomer_shift_mm_per_s": 0.79, "quadrupole_splitting_mm_per_s": -0.74, "Vzz_1e21_V_per_m2": -4.76, "asymmetry": {"from": 0.1, "to": 0.35}, "Vzz_axis": "at right angles to c (towards a neighbouring O)", "contact_hyperfine_field_T": null}}}, "ground_state": {"method": "r²SCAN", "program": "dft", "energy_above_hull_meV_per_atom": 74, "magnetic_order": "antiferromagnetic"}, "notes_on_the_results": {"notes": ["The parameters are for atoms at rest. Velocities are for the γ ray of 73 keV. The splitting has the sign of eQVzz, for the ground level's tabulated quadrupole moment Q of +751 mb (Stone, IAEA, INDC(NDS)-0833, 2021).", "At Ir the calculation gives a contact hyperfine field of size 87.7 T.", "By Löwdin's projections in the DFT code, Ir's d orbitals hold 6.48 electrons, and dxy + dx²−y² − (dxz + dyz)/2 − dz² is −0.03, with z along the axis of Vzz. These counts move charge from anions to cations, so they compare only between sites with like neighbours, and to about 0.03 electron. A positive imbalance makes Vzz more positive, but uneven p orbitals, which aren't counted, often outweigh it.", "The isomer shift is against Ir metal, from the density at the nucleus by a straight line that is fitted to the measured shifts of 7 sites. So few sites make the known error itself unsure, and five of them are complex ions, which we calculated in salts of our own choice.", "The remaining notes are on the crystal's structure and ground state.", "Another structure of this formula, one from Alexandria in space group P2_1/c, lies 36 meV per atom below the crystal.", "The ground state's band edges weren't searched for again with spin–orbit coupling, so its gap with that may be too wide.", "Without a U, the gap in r²SCAN of a compound with moments on an open d shell can be several times too narrow."]}, "run_times": {"this_property": ["r²SCAN single point with electric field gradients (36 atoms, 90 k-points, spin-polarised): 66 s on 4 vCPUs (Intel Xeon).", "r²SCAN single point (36 atoms, 90 k-points, spin-polarised): 30 s on 16 vCPUs (AMD EPYC).", "Together these used 12 vCPU-minutes."]}}